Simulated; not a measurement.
{"formula": "CoRh6Ga5", "space_group": "Immm", "property": "orbital make-up of the electronic states", "method": {"name": "r²SCAN, with Löwdin's projections of the states", "program": "our DFT code", "known_error": "In our tests on 61 crystals, our DFT code and VASP agreed within 0.05 eV on a centre and 1 point on a share nine times in ten, but another choice of orbitals often changes a share by 10 to 60% of itself, and typically moves a centre by 0.1 eV, or by 0.3 for an early metal's d and 0.7 for a metal's p."}, "notes": ["Our DFT code projects the states on free atoms' orbitals, made orthogonal by Löwdin's method, and our own script averages over energy, so counts and shares are approximate.", "A shell's centre is the mean energy of the middle 80% of its filled states, over all its element's atoms, and its marks are the means around their 10% and 90% points. Its count includes its share of the bonds, so a formally empty shell has one too.", "Energies are from the Fermi level, and states are counted down to −12 eV, or −17 for Ga 4s and Ga 4p. A shell may have gaps between its marks, so its centre is a mean and needn't be a level. Weight in a distant band can pull a mark far out, and the centre too.", "Densities of states are of both spins, and are converged to about 5%, except beside narrow peaks and in dips. Those at the Fermi level are averaged over about 0.1 eV, so beside a steep edge they take in its tail.", "The rest of the states lies in shells that aren't named, such as most elements' outer s, or in no orbital, as between the atoms. Most metals' empty p shells aren't projected on, so their neighbours' counts and shares take in part of that weight.", "The remaining notes are on the crystal's structure and ground state.", "r²SCAN can give a metal moments that are too large, or that the real one lacks, and can choose the wrong order."], "caution": "The crystal's structure or ground state is in some doubt; see the notes after the results.", "structure": {"cell": {"a": 4.227, "b": 5.989, "c": 12.694}, "sites": [["Co", "2a", 0, 0, 0], ["Rh", "4h", 0, 0.2437, 0.5], ["Rh", "8l", 0, 0.2528, 0.1688], ["Ga", "2d", 0.5, 0, 0.5], ["Ga", "4i", 0, 0, 0.332], ["Ga", "4j", 0.5, 0, 0.1593]], "relaxed_in": "r²SCAN", "starting_structure": "a calculated one from the Alexandria database"}, "values": {"filled_shells": {"Co 3d": {"electrons_per_atom": 7.6, "centre_eV": -2.47, "lower_mark_eV": -4.6, "upper_mark_eV": -0.7}, "Rh 4d": {"electrons_per_atom": 8.4, "centre_eV": -3.03, "lower_mark_eV": -5.5, "upper_mark_eV": -1.3}, "Ga 4s": {"electrons_per_atom": 1.0, "centre_eV": -8.03, "lower_mark_eV": -10.1, "upper_mark_eV": -4.4}, "Ga 4p": {"electrons_per_atom": 2.1, "centre_eV": -4.62, "lower_mark_eV": -8.4, "upper_mark_eV": -1.7}}, "states_at_the_fermi_level_per_eV_per_atom": 0.18, "mean_states_per_eV_per_atom_in_ranges_from_the_fermi_level": {"−1.5 to 0 eV": 0.54, "−0.3 to 0 eV": 0.19, "0 to 0.3 eV": 0.21, "0 to 1.5 eV": 0.49}, "shares_at_the_fermi_level_percent": {"Rh 4d": 59, "Ga 4p": 19, "Co 3d": 13, "Ga 4s": 3, "the rest": 6}, "states_at_the_fermi_level_per_eV_per_atom_of_its_element": {"Co 3d": 0.3, "Rh 4d": 0.22, "Ga 4s": 0.012, "Ga 4p": 0.083}}, "ground_state": {"method": "r²SCAN", "program": "our DFT code", "energy_above_hull_meV_per_atom": 0, "magnetic_order": "ferromagnetic", "kind_of_order_is_decided_in_this_method": false}, "notes_on_the_results": {"notes": ["Within 1.5 eV of the Fermi level the density of states, per eV and atom and averaged over about 0.1 eV, is highest (1.14) at the lower end of that range. Within 1.5 eV of the Fermi level it is lowest (0.18) at −0.10 eV.", "The remaining notes are on the crystal's structure and ground state.", "The magnetic order is undecided, since the states that were compared may fill their orbitals differently."]}, "run_times": {"this_property": ["Our DFT code, r²SCAN single point with density of states (12 atoms, 9×9×9 k-mesh, 16×16×16 k-mesh for the density of states, spin-polarised): 2.2 min on 16 vCPUs (AMD EPYC)."]}}